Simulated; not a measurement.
{"film": "amorphous InGaZnO₄", "defect": "one added H", "method": "Plane-wave PAW DFT in VASP 6.6.1, with the potentials In_d, Ga_d_GW, Zn, O and H, at 450 eV, in a periodic amorphous cell of about 72 metal atoms, made self-consistent at the one k-point (¼, ¼, ¼). Each run begins with a rough one in PBEsol, which in a charged cell gives a BRMIX warning, as it starts from neutral atoms. Every run is a single point at a structure that r²SCAN relaxed in our DFT code, in a cell that a learned potential had quenched. A defect's structure is a minimum from a search about one site. It needn't be the lowest there, nor its charge the stable one. The cell has one defect for about 100 O, and a uniform background cancels any charge. Its O are matched to the perfect film's by the least movement, which also names any vacant site, and a distance from the defect is from the nearest of that site and its H. r²SCAN and LAK are meta-GGAs, and HSE06 is a screened hybrid. A shift is a core electron's binding energy, as XPS sees it, less its element's mean in the perfect cell. An initial-state shift has no hole, and is that of the depth of r²SCAN's 1s level, for the metals too. A shift with the hole comes from the cost in total energy of taking an electron from one atom's O 1s, In 3d, Ga 2p or Zn 2p shell and out of the cell, while the valence electrons relax, without spin, and the atoms and the other core electrons are held. That cost less the 1s level's depth is set against its mean over eight O, or two atoms of that metal, drawn at random from the perfect cell, and the difference is added to the initial-state shift. A defect's cell is aligned with the perfect one on the levels of the half of the atoms that lie furthest from the defect. The atoms described are any hydroxyl's O, the nearest metal to any H on metal and, where electrons are trapped, the nearby metal or pair of metals whose spheres gain most s electrons in r²SCAN. Beside an H, those must also match the metals that hold the electrons in our DFT code. If that leaves no O or no metal, the most changed one is added, which is that within 4 Å whose 1s level the defect moves most, up or down. In, Ga and Zn count as bonded to O within 2.65, 2.35 and 2.5 Å, and to H within 2.45, 2.2 and 2.25, and H to O within 1.3.", "film's_making": "The film is modelled by 8 cubic, periodic and stoichiometric cells of 168 atoms, with no surface and no hydrogen of their own. A learned potential cooled each from a melt, at 10 K/ps from 1,900 to 700 K, at no pressure. r²SCAN relaxed the cells to zero pressure, though a cube keeps a shear stress of about 1 GPa, and aged them: it put a vacancy (neutral, and +2) or a proton at each O, or a hydride beside each metal atom, relaxed, undid that and relaxed again, and kept any form that was over 0.04 eV lower with no O–O or metal–metal bond. A wider search can still find lower ones. A sputtered or ALD film isn't made so, and its structure may differ.", "known_errors": "An initial-state shift can have the wrong sign beside a defect: in our first 450 or so defects, r²SCAN's hole added 0.4 to 1.0 eV at a hydroxyl, and took 0.3 to 1.0 eV from a metal with trapped electrons, 0.2 ± 0.1 from a hydride's metal and 0.1 ± 0.2 from an O beside a vacancy. Beside a charged defect that was alone, with no free carriers, the shifts would be roughly 0.2 eV higher for each positive charge and lower for each negative one, which can be 100% of them, and that isn't added. The few drawn atoms leave the zero of the shifts with a hole unsure by about 0.04 eV, or 8% of a shift of 0.5 eV. In five defects' cells, a cutoff of 600 eV or four k-points moved r²SCAN's shifts by at most 0.01 eV, or 2% of their mean size. Between gases, such shifts were within about 5% of those of PySCF with all electrons, though each metal had only two or three gases. No larger cell was tried, and no second code has repeated a film.", "lab_check": "Against hydroxyls' measured O 1s shifts in eight crystalline hydroxides and oxyhydroxides, r²SCAN's were 14% (0.16 eV) off on average, mostly too small, which passes our bar of 25%. LAK's and HSE06's were 12% off. In amorphous InGaZnO₄, ZnGa₂O₄ and ZnAl₂O₄, seven separations of O 1s from a metal's line, less the same in that metal's own oxide, were 92% (0.23 eV) off in r²SCAN, which misses that bar, though the sources themselves scatter by 0.1 to 0.3 eV. The shifts of metal–metal bonds in GaSe and InSe had the right sign and were 33% too small, but are too few for a test. No shift at a vacancy or a hydride was checked.", "series": "XPS shifts: added H atoms in amorphous InGaZnO₄", "cell": {"name": "cell 4, site 122", "atoms_with_no_defect": "In24 Ga24 Zn24 O96", "side_Å": 12.96, "film's_density_g/cm³": 5.84}, "charge": "−1", "hydrogen_is": "H on metal", "atoms_within_4_Å_of_the_defect_or_described_below,_by_their_numbers_in_this_cell,_xyz_in_Å": "H 168: 0.00 0.00 0.00; In 0: -0.02 -1.18 -1.50; Zn 55: 0.97 1.20 1.45; Ga 24: -1.19 1.65 -0.68; Zn 59: -1.47 -0.27 1.69; O 99: -2.41 0.63 0.29; O 76: -0.41 1.09 -2.24; O 124: 0.03 2.51 0.42; O 161: 0.44 -2.49 0.36; O 107: 0.18 -0.22 2.62; O 115: 2.59 0.15 0.98; O 167: 1.99 -0.74 -2.09; O 122: -1.85 -2.09 -1.09; In 3: 1.70 -1.65 2.00; Zn 64: 3.15 -0.83 -0.48; Zn 51: 1.55 1.10 -2.80; In 15: -1.69 -3.17 0.74; Zn 54: -3.29 -0.86 -1.47; O 120: -2.64 -1.71 2.23; O 133: -0.64 -1.54 -3.54", "about_this_form": ["This form came from a search for H on metal, which usually isn't the lowest at this charge: in r²SCAN a hydroxyl beside a metal–metal bond is often lower."], "atoms": [{"line": "O 1s of atom 76", "is": "the most changed O within 4 Å", "neighbours_(and_how_many_O_each_metal_has)": "Ga at 1.83 Å (4 O), Zn at 1.97 Å (4 O), Zn at 2.04 Å (4 O), In at 2.41 Å (5 O)", "from_the_defect_Å": 2.52, "in_the_perfect_film": "Ga at 1.83 Å (4 O), Zn at 2.06 Å (4 O), Zn at 2.07 Å (4 O), In at 2.32 Å (5 O)", "moved_from_there_Å": 0.34, "initial-state_shift_in_r²SCAN_eV": 0.18, "of_which_the_change_from_the_perfect_film_eV": -0.4, "shift_with_the_hole_eV": {"r²SCAN": 0.14, "LAK": 0.13, "HSE06": 0.13}}, {"line": "In 3d of atom 0", "is": "the nearest metal to an H on metal", "neighbours": "O at 2.09, 2.14, 2.17, 2.32 and 2.41 Å; H at 1.90 Å; nearest metal Zn at 3.05 Å", "from_the_defect_Å": 1.9, "in_the_perfect_film": "O at 2.05, 2.11, 2.11, 2.25 and 2.32 Å; nearest metal Zn at 3.12 Å", "moved_from_there_Å": 0.38, "initial-state_shift_in_r²SCAN_eV": 0.11, "of_which_the_change_from_the_perfect_film_eV": -0.18, "shift_with_the_hole_eV": {"r²SCAN": -0.09, "LAK": -0.04, "HSE06": -0.1}}], "other_atoms_within_4_Å": {"columns": "the atom (and its neighbours), its distance from the defect in Å, its initial-state shift in r²SCAN, and the change in that from the perfect film, in eV", "rows": ["Zn 55 (4 O and 1 H, was 4 O) 2.12 -0.32 -0.06", "Ga 24 (4 O and 1 H, was 4 O) 2.14 0.00 -0.15", "Zn 59 (3 O) 2.26 0.68 -0.12", "O 99 (GaZn3, was GaZn2) 2.50 0.21 -0.17", "O 124 (Ga2Zn) 2.54 -0.27 -0.18", "O 161 (In3Ga) 2.55 -0.16 -0.23", "O 107 (InZn3) 2.63 0.10 -0.23", "O 115 (InZn3) 2.77 -0.23 -0.11", "O 167 (In2Zn2) 2.98 0.22 -0.14", "O 122 (In2Zn2, was In2Zn) 3.00 -0.38 -0.05", "In 3 (6 O) 3.10 0.20 -0.03", "Zn 64 (4 O) 3.29 -0.04 -0.07", "Zn 51 (4 O) 3.38 -0.13 -0.14", "In 15 (6 O) 3.67 -0.22 -0.09", "Zn 54 (5 O, was 4 O) 3.70 -0.21 0.03", "O 120 (In2GaZn) 3.85 0.29 -0.08", "O 133 (InGaZn) 3.91 -0.32 -0.15"]}, "initial-state_shifts_in_r²SCAN_of_the_cell's_96_O": {"mean_change_from_the_perfect_film_of_the_10_within_4_Å_eV": -0.17, "greatest_eV": {"here": 1.15, "at_the_same_sites_in_the_perfect_film": 1.13}, "number_over_+0.8_eV": {"here": 1, "at_the_same_sites_in_the_perfect_film": 1}}, "rough_addition_to_the_shifts_beside_the_defect_if_it_were_alone,_with_no_background_or_free_carriers,_as_a_point_charge_in_the_film's_calculated_static_permittivity_eV": -0.2, "mean_seconds_for_one_hole_on_16_vCPUs,_with_the_last_two_starting_from_r²SCAN's_orbitals": {"the start in PBEsol": 264, "r²SCAN": 397, "LAK": 472, "HSE06": 2546}, "run_times": ["r²SCAN ground state, with core levels and field gradients, in VASP, 2 runs (168 to 169 atoms): 626 to 1,881 s each on 16 vCPUs (Intel Xeon).", "single points with a core hole in r²SCAN, then LAK, then HSE06, in VASP, 2 runs (169 atoms): 3,667 to 3,693 s each on 16 vCPUs (AMD EPYC).", "LAK ground state, with core levels and field gradients, in VASP (169 atoms): 1,027 s on 16 vCPUs (AMD EPYC).", "HSE06 ground state, with core levels and field gradients, in VASP (169 atoms): 4,305 s on 16 vCPUs (AMD EPYC)."]}